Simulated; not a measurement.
{"step": "SiHCl3* → SiHCl2* + Cl*", "covered_by": "CH2CHCH2*, 4 in the cell, or 2.5 a nm²", "face": "IrSi(011)", "about": "Part of a network of reactions for the thermal atomic layer deposition of IrSi on itself. The slab was cut from the crystal at rev-vdW-DF2's lattice (a = 5.556, b = 3.295, c = 6.265 Å), and is 7.4 Å thick, with its lowest 50% of atoms held and Si outermost. In rev-vdW-DF2 it had the lowest surface energy, by only 1 to 3%, of 38 endings of 9 low-index faces that aren't polar, each in its smallest cell, at chemical potentials midway between those of the film's equilibria with its two neighbouring solids. In rev-vdW-DF2's tests of this slab with Cl, CO and an adatom, a finer k-mesh than the energies' moved an energy of adsorption by up to 0.03 eV (1.6%), and more held layers by 0.07 eV (4.1%), where the percentages are of those energies' mean size.", "method": "Plane-wave PAW DFT in our DFT code. rev-vdW-DF2 made the structures and vibrations, from starts that learned potentials proposed, and r²SCAN+rVV10, optB88-vdW and RPBE are single points on those structures. optB88-vdW is close kin to rev-vdW-DF2, so their agreement shows little. RPBE has no dispersion, so it binds large fragments too weakly, to the slab and to each other. A star marks what is adsorbed. Energies are electronic, with no zero-point energy unless they say so. PET-MAD ran with D3 dispersion. The slab is Ir48Si48, with its lowest 48 atoms held, in a cell of 1.57 nm² by 25 Å, with a dipole correction. Its k-mesh is 2×2 shifted for structures and 2×2 shifted for energies, which are extrapolated from a Gaussian smearing of 0.2 eV. Each energy had a search for lower electronic states. rev-vdW-DF2's also tested for a magnet, and the other methods have spin only where it found one. In a bond or a structure the slab's atoms are marked (s) and the layer's (l), and z is from the slab's highest atom under the layer alone. Atoms count as bonded within 1.22 times the sum of their covalent radii plus 0.1 Å, and hollows of different stacking aren't told apart. Wavenumbers are with the slab held still, so by the reduced mass the stretch of a bond to one of its atoms is too low, by up to about half where that atom is much the lighter. The layer is held still too, so the stretch of a heavy atom's bond to one of its light atoms can be several times too low. The layer's copies are spectators, and whatever the equation names is added to them. Every structure has that same count, which stay whole on the slab but are arranged anew, and its energy is taken against the layer alone, as its own search arranged it, which needn't be the lowest way. What is added can squeeze the spectators into the rest of a small cell, which can cost more than on a wide face at this coverage. Only a metal atom that is added, bare or in a complex, may bond to spectators, and not if one of its ligands is their like. Any other bond to one counts as another species, and so as another step. Whether such a layer would form, or last at a process's temperature, isn't tested here. Each reactant and product is at its lowest found, in a cell of its own with the whole layer. But SiHCl3* was sought by landing the free molecule, so a lower form may lie behind a barrier. A path may pass through such a form, and the values still count from the given one.", "the_layer_alone_in_rev-vdW-DF2": {"copies_by_their_bonds": {"C to 1 Ir; C to 1 Si (×2)": 4}}, "search": "The learned potential PET-MAD began 36 scans and 80 guesses with the bonds half made, tried tops in 48 further arrangements of the spectators, and refined the lowest. DFT tried 2 of its lowest paths, and a lower one may exist. Moves between sites, of the spectators too, are taken to be faster than the step.", "known_errors": ["Against 15 barriers of small molecules on Ru, Rh, Ir and NiAl, derived from measurements (three are those of functionals that match molecular beams, one of them RPBE), the mean absolute error was 0.41 eV (46% of the mean size) in rev-vdW-DF2, 0.50 (55%) in r²SCAN+rVV10, 0.35 (39%) in optB88-vdW and 0.16 (18%) in RPBE. On average rev-vdW-DF2 put the 7 from the gas 0.56 eV (77%) too low, the 5 splittings on the surface 0.29 eV (31%) too low and the 3 recombinations 0.28 eV (22%) too high. In rev-vdW-DF2, 29 differences between them of over 0.2 eV (0.87 on average) were 58% off, and 86% had the right sign. So rev-vdW-DF2 missed our pass mark (0.2 eV and 25%, with differences under 50% off and 85% right in sign). RPBE met it. Trends between faces are barely tested. No measured case had a halogen, a precursor or a large ligand, or was on Mo or a silicide.", "That check is of clean faces. Among spectators only two values were checked, water's binding among O on Ru and CO's barrier to burning among O on Rh (with 0.44 of a layer, against the measured 0.5), and the mean absolute error was 0.18 eV (20% of the mean size) in rev-vdW-DF2, 0.33 (37%) in r²SCAN+rVV10, 0.18 (21%) in optB88-vdW and 0.27 (30%) in RPBE. These are too few for a pass.", "A lower arrangement may exist. A fragment that is no step's reactant has seldom had such a start.", "Of 161 random states and tops on covered faces, a search twice as long from another seed found one lower by over 0.1 eV for 29 (18%), by 1.12 eV at most, and only a higher one for 25. It found one for 1 of the 2 that had none.", "In 14 random cases with no spin in the narrower cells, VASP's r²SCAN+rVV10 gave the saddles' heights over their two ends within 0.008 eV of this program's on average (1.0% of their mean size), and 0.04 eV at worst."], "outcome": "The top is a saddle that was converged on DFT's forces, with a negative curvature along its mode. DFT relaxations from its two sides gave the structures before and after it. Those could stop at 0.05 eV/Å, so either may be a shelf and no true minimum. The saddle's mode hardly changes the reacting Si–Cl distance, so it's mainly another motion, such as a turn, a slide or an approach to the slab.", "top_above_the_reactants_eV": {"covered": {"rev-vdW-DF2": 0.71, "r²SCAN+rVV10": 0.88, "optB88-vdW": 0.64, "RPBE": 1.26, "range": "0.62 eV, 71% of their mean size (0.24 eV without RPBE)"}}, "top_above_the_free_molecule_eV": {"covered": {"rev-vdW-DF2": 0.33, "r²SCAN+rVV10": 0.46, "optB88-vdW": 0.12, "RPBE": 1.51, "range": "1.39 eV, 230% of their mean size (0.34 eV without RPBE)", "signs": "agree"}}, "top_above_the_products_eV": {"covered": {"rev-vdW-DF2": 1.69, "r²SCAN+rVV10": 1.93, "optB88-vdW": 1.63, "RPBE": 1.44, "range": "0.49 eV, 29% of their mean size (0.30 eV without RPBE)"}}, "reaction_energy_eV": {"covered": {"rev-vdW-DF2": -0.98, "r²SCAN+rVV10": -1.05, "optB88-vdW": -0.99, "RPBE": -0.18, "range": "0.87 eV, 109% of their mean size (0.07 eV without RPBE)", "signs": "agree"}, "clean": {"rev-vdW-DF2": -1.78, "r²SCAN+rVV10": -2.07, "optB88-vdW": -1.59, "RPBE": -1.5}}, "rates": {"about": "By transition-state theory, at kT/h over the highest in free energy of the top and the two sides, with no tunnelling, diffusion or count of equivalent paths. Where two fragments meet, a constant is per site, and is to be multiplied by both coverages. The adsorbate's atoms vibrate harmonically on a rigid slab, with imaginary modes and those under 50 cm⁻¹ raised to that, which understates the entropy of what is loosely bound. They leave out the layer's own vibrations and the entropy of its arrangements.", "°C": [200, 300, 400], "forward": {"rev-vdW-DF2_zero_point_change_to_the_top_eV": -0.07, "rev-vdW-DF2_prefactor_over_the_top_at_300_°C_per_s": "5.9e+11", "log10_rate_constant_per_s": {"rev-vdW-DF2": [4.9, 6.1, 7.0], "r²SCAN+rVV10": [3.1, 4.6, 5.7], "optB88-vdW": [5.6, 6.7, 7.5], "RPBE": [-1.0, 1.3, 2.9], "range": [6.6, 5.4, 4.6], "range_without_RPBE": [2.5, 2.1, 1.8]}}, "backward": {"rev-vdW-DF2_zero_point_change_to_the_top_eV": -0.04, "rev-vdW-DF2_prefactor_over_the_top_at_300_°C_per_s": "2.6e+13", "log10_rate_constant_per_s": {"rev-vdW-DF2": [-4.2, -1.1, 1.1], "r²SCAN+rVV10": [-6.7, -3.2, -0.7], "optB88-vdW": [-3.6, -0.6, 1.5], "RPBE": [-1.6, 1.1, 2.9], "range": [5.1, 4.3, 3.6], "range_without_RPBE": [3.1, 2.6, 2.2]}}, "from_the_gas": {"about": "Of an ideal gas that is trapped at every collision, and then either leaves or takes this step, on 15 sites a nm². It assumes a free way to where the path begins, which may be a ready hole in the layer, so the real chance may be orders of magnitude lower.", "collisions_per_site_and_s_at_10_Pa": [6900.0, 6300.0, 5800.0], "log10_chance_per_collision_if_the_way_in_is_free": {"rev-vdW-DF2": [-7.5, -6.8, -6.3], "r²SCAN+rVV10": [-9.0, -8.0, -7.3], "optB88-vdW": [-5.4, -5.0, -4.8], "RPBE": [-20.2, -17.2, -15.2], "range": [14.8, 12.2, 10.4], "range_without_RPBE": [3.6, 3.0, 2.5]}}}, "in_rev-vdW-DF2": {"apart": {"SiHCl3*": "it lies clear of the slab", "Cl*": "Cl to 1 Si", "SiHCl2*": "Si to 2 Ir; H to 1 Ir"}, "along_the_path": {"before": {"eV_against_the_top_on_the_structures_mesh": -0.41, "parting_Si2–Cl4_Å": 2.06, "bonded": "it lies clear of the slab"}, "top": {"eV_against_the_top_on_the_structures_mesh": 0.0, "parting_Si2–Cl4_Å": 2.13, "bonded": "H to 1 Ir"}, "after": {"eV_against_the_top_on_the_structures_mesh": -2.67, "parting_Si2–Cl4_Å": 3.76, "bonded": "Si to 2 Ir; H to 1 Ir; Cl to 1 Si"}}, "at_the_top": {"bonds_to_the_slab_Å": {"H3–Ir(s)": [1.9]}, "own_bonds_Å": {"Cl1–Si2": 2.07, "Si2–H3": 1.57, "Si2–Cl4": 2.13, "Si2–Cl5": 2.11}, "bader_charge_e": -0.16, "bader_charges_e": {"Cl1": -0.73, "Si2": 2.49, "H3": -0.5, "Cl4": -0.7, "Cl5": -0.72}, "work_function_eV": {"the_layer_alone": 4.29, "with_it": 4.71}, "wavenumbers_cm-1": "127i 29 50 69 98 98 155 184 202 336 434 443 523 909 1542", "to_the_nearest_spectators_Å": ["Cl5–H(l) 2.63", "Cl4–H(l) 2.79", "Cl1–H(l) 2.80"], "structure_Å": "Cl1 0.00 0.00 2.30; Si2 -1.09 -1.73 1.99; H3 -0.59 -2.79 0.96; Cl4 -3.14 -1.40 2.50; Cl5 -0.60 -2.86 3.70; Ir(s) 0.26 -2.68 -0.73; H(l) 1.23 -4.33 2.52; H(l) -4.24 -3.96 2.51; H(l) -2.07 1.88 2.53"}}, "notes": ["The clean face's top is no saddle.", "Past the top further bonds part, to give SiCl2* + Cl* + H*, so the path doesn't end at the equation's products.", "In RPBE the reactant lies above the free molecule at this structure, so barriers and rates from that state mean little there."], "doubts": ["Some of these results are doubtful; see the notes after them."], "notes_on_the_results": {"doubts": ["In rev-vdW-DF2 4 of 5 starts of SiHCl2* on the clean face didn't stay as they were. The lowest of those became SiHCl* + Cl*, 0.48 eV below the given state, which may be short-lived."]}, "run_times": ["a search for a fragment's layers with the learned potential PET-MAD (208 atoms): 10,047 s on 16 vCPUs (AMD EPYC).", "anneals by molecular dynamics, and relaxations with a learned potential, and not DFT (128 atoms): 137 s on one shared H100.", "relaxations with a learned potential, and not DFT (128 atoms): 2 s on one shared H100.", "rev-vdW-DF2 relaxation of a slab in our DFT code, 5 runs (128 atoms): 119 to 821 s each on 16 vCPUs (AMD EPYC, Intel Xeon).", "rev-vdW-DF2 single point on a slab in our DFT code, with a search for lower electronic states, 3 runs (128 to 133 atoms): 147 to 678 s each on 16 vCPUs (AMD EPYC, Intel Xeon).", "a search for a fragment's poses with the learned potential PET-MAD (101 atoms): 462 s on 16 vCPUs (AMD EPYC).", "a search for a step's saddles with the learned potential PET-MAD, 2 runs (101 to 133 atoms): 2,416 to 6,140 s each on 16 vCPUs (AMD EPYC, Intel Xeon).", "a search for a fragment's poses among spectators with the learned potential PET-MAD (133 atoms): 384 s on 16 vCPUs (AMD EPYC).", "rev-vdW-DF2 search for a saddle and its ends in our DFT code, with the learned potential PET-MAD choosing the steps (133 atoms): 3,036 s on 16 vCPUs (Intel Xeon).", "r²SCAN+rVV10 single point on a slab in our DFT code, with a search for lower electronic states, 2 runs (128 to 133 atoms): 248 to 257 s each on 16 vCPUs (AMD EPYC, Intel Xeon).", "optB88-vdW single point on a slab in our DFT code, with a search for lower electronic states, 2 runs (128 to 133 atoms): 58 to 142 s each on 16 vCPUs (AMD EPYC, Intel Xeon).", "RPBE single point on a slab in our DFT code, with a search for lower electronic states, 2 runs (128 to 133 atoms): 38 to 96 s each on 16 vCPUs (AMD EPYC, Intel Xeon).", "rev-vdW-DF2 force constants of an adsorbate by finite differences in our DFT code (133 atoms): 1,020 s on 16 vCPUs (Intel Xeon)."]}